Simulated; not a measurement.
{"formula": "TlNiIrCl6", "space_group": "P312", "property": "effective masses", "method": {"name": "r²SCAN+U+rVV10 without spin–orbit coupling or phonons, as the bare bands' conductivity masses, averaged over each edge's carriers at 300 K", "program": "The DFT code and BoltzTraP2 26.3.1"}, "notes": ["A carrier's mass is the harmonic mean over directions.", "The distance to the next band is the least at one k-point, among the states within 0.1 eV of the edge.", "The masses are averaged over magnetic domains.", "Spin–orbit coupling on its heavy atoms can change the masses markedly.", "The moments are held in their order, which a real crystal may have lost at 300 K. Another order, even of nearly the same energy, can halve or double a heavy mass.", "These masses can depend strongly on the U, and with the same U two codes differed by a quarter in one of our tests. Real carriers in such a crystal may hop as small polarons, which are left out.", "The remaining notes are on the crystal's structure and ground state.", "In our tests on five chlorides and bromides, the gap in r²SCAN with a U was up to 1.5 eV too narrow.", "With spin–orbit coupling a gap in r²SCAN+U+rVV10 is usually too narrow, so it needn't be nearer the real one than the gap without.", "r²SCAN+U+rVV10 can choose the wrong magnetic order, or give one to a crystal that really has none."], "caution": "Some of these results are doubtful; see the notes after them.", "structure": {"cell": {"a": 6.133, "c": 7.134}, "sites": [["Tl", "1a", 0, 0, 0], ["Ni", "1d", "1/3", "2/3", 0.5], ["Ir", "1f", "2/3", "1/3", 0.5], ["Cl", "6l", 0.3639, 0.0071, 0.6871]], "relaxed_in": "r²SCAN+U+rVV10 (U = 2.4 eV on Ni)", "starting_structure": "a calculated one from the Alexandria database"}, "values": {"electron_mass_mₑ": 7.2, "electron_masses_by_direction_mₑ": {"in the ab plane": 9.0, "along c": 5.2}, "electron_density_of_states_mass_mₑ": 12, "effective_density_of_conduction_states_at_300_K_per_cm3": 1e+21, "distance_to_the_next_conduction_band_of_its_spin_eV": 0.01, "hole_mass_mₑ": 3.6, "hole_masses_by_direction_mₑ": {"in the ab plane": 4.2, "along c": 2.8}, "hole_density_of_states_mass_mₑ": 9.7, "effective_density_of_valence_states_at_300_K_per_cm3": 7.6e+20, "distance_to_the_next_valence_band_of_its_spin_eV": 0.0}, "ground_state": {"method": "r²SCAN+U+rVV10", "program": "dft", "energy_above_hull_meV_per_atom": 38, "magnetic_order": "antiferromagnetic", "kind_of_order_is_decided_in_this_method": false}, "notes_on_the_results": {"notes": ["The magnetic cell is twice as large as the crystal's primitive cell. That folds the bands, so the next band can be the same one, brought from another wavevector.", "The remaining notes are on the crystal's structure and ground state.", "The magnetic order is undecided, since the lowest states are too close to rank with confidence.", "The gap depends on the order: in r²SCAN+U+rVV10 and on the same k-points, another state, with a net moment of 2.0 μB per formula unit, has a gap that is 0.08 eV narrower."], "on_the_method": {"known_error": "We have no test on magnets or on bands as narrow as its electrons' and holes', whose masses depend strongly on the functional and the U, and whose real carriers often hop as small polarons."}}, "run_times": {"this_property": ["r²SCAN+U+rVV10 single point with band energies, 6 runs (18 atoms, 96 k-points, spin-polarised): from 17 s (bands at 2 k-points) to 2.3 min (bands at 320 k-points) on 16 vCPUs, summing to 7.0 min.", "BoltzTraP2, band interpolation and Boltzmann transport (18 atoms, 24 bands, 546 irreducible k-points): 9 s on 4 vCPUs (Intel Xeon).", "Together these used 1.9 vCPU-hours."]}}